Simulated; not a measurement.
{"formula": "CsTlFe2I8", "space_group": "P-3", "property": "magnetic ordering temperature, exchange couplings and magnons", "method": {"name": "r²SCAN+U+rVV10 (U = 2.5 eV on Fe) fit to collinear orders' energies, with a classical Monte Carlo", "program": "The DFT code and UppASD 6.0.2", "known_error": "On oxides and fluorides with a U it was mostly too low, and came within a quarter of the measured ordering temperature for 7 of 9 in our first test but only 1 of 11 in a second, where it gave 0.1 to 2 times the measured one, and it was far too high for a ferromagnetic iodide."}, "notes": ["These values belong to the calculated collinear order, which may well not be the real one, and another order would have others.", "The couplings are from the energies of collinear orders, with the relaxed crystal held. 10 runs were made, in cells of up to 24 atoms. The k-meshes have 8 to 18 points. The order's distortion, which is averaged out of the structure, is left out of these runs too. It lowers the calculated order, so the model can understate that order's stability and its ordering temperature.", "The Curie–Weiss temperature is much rougher than an ordering temperature, and can have the wrong sign where couplings compete.", "With the same couplings, quantum spins S would have mean-field and Curie–Weiss temperatures (S + 1)/S times as large as these classical ones.", "With a U the couplings and magnons may still be too strong. Classical spins order too low, which can hide that in the temperature.", "The values leave out spin–orbit coupling.", "The remaining notes are on the crystal's structure and ground state.", "In our tests on five chlorides and bromides, the gap in r²SCAN with a U was up to 1.5 eV too narrow.", "With spin–orbit coupling a gap in r²SCAN+U+rVV10 is usually too narrow, so it needn't be nearer the real one than the gap without.", "r²SCAN+U+rVV10 can choose the wrong magnetic order, or give one to a crystal that really has none."], "caution": "Some of these results are doubtful; see the notes after them.", "values": {"neel_temperature_K": null}, "structure": {"cell": {"a": 7.395, "c": 11.052}, "sites": [["Cs", "1a", 0, 0, 0], ["Tl", "1b", 0, 0, 0.5], ["Fe", "2d", "1/3", "2/3", 0.2338], ["I", "2d", "1/3", "2/3", 0.0028], ["I", "6g", -0.0074, 0.3499, 0.3048]], "relaxed_in": "r²SCAN+U+rVV10 (U = 2.5 eV on Fe)", "starting_structure": "a calculated one from the Alexandria database"}, "ground_state": {"method": "r²SCAN+U+rVV10", "program": "dft", "energy_above_hull_meV_per_atom": 58, "magnetic_order": "antiferromagnetic"}, "notes_on_the_results": {"notes": ["The fit is too poor for any of the figures below to be given as a value. Such a misfit comes from couplings of more than two spins, from orbitals that are filled differently in different orders, or from longer couplings than could be fitted.", "They are fitted to E = −Σ J e·e over pairs of unit vectors, so a positive J favours parallel spins. There are 3 couplings, out to 7.4 Å, which take in those of longer bonds. Of the couplings, 1 is too small to tell from none, and taken as none. The fit misses the energies by 3.0 meV per spin, where those energies span 22 meV per spin. The spins are Fe 5.0 μB, by the orders' net moments.", "The chief couplings in meV, each with the first atom's number of such neighbours and how their spins lie: Fe–Fe −4.09 (3 at 6.70 Å, 67% opposed), −2.57 (3 at 7.27 Å, 33% opposed).", "All of one atom's couplings add up to: Fe +1.51 meV. In such a sum each counts as positive where it favours this order. In the model, parallel spins lie 11 meV per spin above this order, with the structure held.", "Cooled in UppASD, the model ends in another collinear order, 9.2 meV per spin below this order. That gain is 92.4% of the cooled state's energy. In that state the Fe–Fe pairs at 6.70 Å that are parallel in this order have a mean cosine of −1.00, and the Fe–Fe pairs at 7.27 Å that are parallel in this order have a mean cosine of −1.00.", "In a classical Monte Carlo (UppASD) the cooled state orders at 55 K, against 77 K in mean field. That state isn't the collinear order that was calculated. The Curie–Weiss temperature is −77 K for these classical spins.", "The remaining notes are on the crystal's structure and ground state.", "In its magnetic order, a distortion shifts atoms by up to 0.02 Å, which is averaged out in the structure that is given.", "The ground state's band edges weren't searched for again with spin–orbit coupling, so its gap with that may be too wide."]}, "run_times": {"this_property": ["r²SCAN+U+rVV10 single point, 8 runs (24 atoms, spin-polarised): from 14 s to 35 s (both of those: 12 k-points) on 16 vCPUs, summing to 3.0 min.", "r²SCAN+U+rVV10 single point, 2 runs (12 atoms, 18 k-points, spin-polarised): 35 to 36 s each on 4 vCPUs (Intel Xeon).", "UppASD, classical Heisenberg Monte Carlo temperature scan with the model's ground state (4 spins and 12 couplings per cell, supercells of some thousands of spins): 21 s on 16 vCPUs (AMD EPYC).", "Together these used 58 vCPU-minutes."]}}